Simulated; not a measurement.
{"series": "Ions by the loss of OH from WOₙ(OH), in the gas", "what_changes": "the number of O ligands, n", "about": "These values are gathered from the members' own records, and the series may have further members that aren't given here. A pair of members is compared in the methods that have both. The methods disagree on it if two put it in opposite orders, each by more than any stated margin, and it's otherwise too close to tell if one is within that margin. Signs are counted likewise. A percentage is null where the mean size is within the margin. Agreement between methods doesn't show that they're right.", "quantities": [{"quantity": "the threshold at 0 K of dissociative attachment, with the electron on what is lost, in eV", "methods_and_checks": ["A threshold is the least energy that an electron has to bring for the parts at rest, with no barrier or resonance calculated, and a negative one means that the step gives out energy. Single points in PySCF, in a triple-zeta basis with diffuse functions (quadruple zeta for CCSD(T)), on ωB97X-D3(BJ) structures, with a shared spin–orbit shift and, unless the value is vertical, zero-point energy. A member may never have been made. Each ion has the lowest form that any start reached. Other isomers weren't searched for, and may lie lower. Thresholds of attachment aren't checked against measurements."], "members": [{"member": "e⁻ + W(OH) → W + OH⁻", "note": "The methods disagree on the spin of W(OH): the sextet is lower in PBE0-D3(BJ) and r²SCAN-D4, by up to 0.45 eV. The relaxed W(OH) is taken as the quartet in every method. The spin–orbit shift, which is only rough for a transition metal's ions, is 0.36 eV for this value. Its own record has more doubts.", "ωB97M-V": 2.95, "PBE0-D3(BJ)": 2.5, "r²SCAN-D4": 2.41, "B2GP-PLYP-D3(BJ)": 2.9, "CCSD(T)": 2.7}, {"member": "e⁻ + WO(OH) → WO + OH⁻", "note": "The methods disagree on the spin of WO: the singlet is lower in r²SCAN-D4, by up to 0.03 eV. The relaxed WO is taken as the triplet in every method.", "ωB97M-V": 3.07, "PBE0-D3(BJ)": 3.41, "r²SCAN-D4": 3.63, "B2GP-PLYP-D3(BJ)": 3.08, "CCSD(T)": 2.95}, {"member": "e⁻ + WO2(OH) → WO2 + OH⁻", "note": "In ωB97M-V, WO2 is a mixture of spins (⟨S²⟩ is 0.44, against 0.00 for a pure singlet), and no energy is corrected for that.", "ωB97M-V": 3.62, "PBE0-D3(BJ)": 3.7, "r²SCAN-D4": 3.73, "B2GP-PLYP-D3(BJ)": 3.59, "CCSD(T)": 3.44}], "agreement": {"margin": 0.05, "all methods": {"on_each_member's_sign": {"agree": 3, "disagree": 0}, "on_each_pair's_order": {"agree": 3, "disagree": 0}}, "PBE0-D3(BJ) against ωB97M-V": {"on_each_member's_sign": {"agree": 3, "disagree": 0}, "on_each_pair's_order": {"agree": 3, "disagree": 0}, "mean_difference": -0.01, "mean_absolute_difference_as_percent_of_the_mean_size": 9.0, "mean_absolute_difference_in_changes_between_members_as_percent_of_their_mean_size": 117.9}, "r²SCAN-D4 against ωB97M-V": {"on_each_member's_sign": {"agree": 3, "disagree": 0}, "on_each_pair's_order": {"agree": 3, "disagree": 0}, "mean_difference": 0.0433, "mean_absolute_difference_as_percent_of_the_mean_size": 12.6, "mean_absolute_difference_in_changes_between_members_as_percent_of_their_mean_size": 164.2}, "B2GP-PLYP-D3(BJ) against ωB97M-V": {"on_each_member's_sign": {"agree": 3, "disagree": 0}, "on_each_pair's_order": {"agree": 3, "disagree": 0}, "mean_difference": -0.0233, "mean_absolute_difference_as_percent_of_the_mean_size": 0.9, "mean_absolute_difference_in_changes_between_members_as_percent_of_their_mean_size": 9.0}, "CCSD(T) against ωB97M-V": {"on_each_member's_sign": {"agree": 3, "disagree": 0}, "on_each_pair's_order": {"agree": 3, "disagree": 0}, "mean_difference": -0.183, "mean_absolute_difference_as_percent_of_the_mean_size": 5.7, "mean_absolute_difference_in_changes_between_members_as_percent_of_their_mean_size": 19.4}}}, {"quantity": "the threshold at 0 K of dissociative ionisation, in eV", "methods_and_checks": ["A threshold is the least energy that an electron has to bring for the parts at rest, with no barrier or resonance calculated, and a negative one means that the step gives out energy. Single points in PySCF, in a triple-zeta basis with diffuse functions (quadruple zeta for CCSD(T)), on ωB97X-D3(BJ) structures, with a shared spin–orbit shift and, unless the value is vertical, zero-point energy. A member may never have been made. Each ion has the lowest form that any start reached. Other isomers weren't searched for, and may lie lower. The check that follows covers only the members that are marked as within it. On 16 measured thresholds of dissociative ionisation (of halomethanes, three hydrides and three carbonyls), ωB97M-V is off by a mean of 0.25 eV (2.1%), which passes the limit of 3% that was set beforehand, as do its trends."], "members": [{"member": "e⁻ + W(OH) → W⁺ + OH + 2 e⁻", "note": "The methods disagree on the spin of W(OH): the sextet is lower in PBE0-D3(BJ) and r²SCAN-D4, by up to 0.45 eV. The relaxed W(OH) is taken as the quartet in every method.", "ωB97M-V": 12.23, "PBE0-D3(BJ)": 11.89, "r²SCAN-D4": 11.94, "B2GP-PLYP-D3(BJ)": 12.16, "CCSD(T)": 12.12}, {"member": "e⁻ + WO(OH) → WO⁺ + OH + 2 e⁻", "ωB97M-V": 12.84, "PBE0-D3(BJ)": 12.73, "r²SCAN-D4": 12.83, "B2GP-PLYP-D3(BJ)": 12.7, "CCSD(T)": 12.69}, {"member": "e⁻ + WO2(OH) → WO2⁺ + OH + 2 e⁻", "ωB97M-V": 14.15, "PBE0-D3(BJ)": 13.99, "r²SCAN-D4": 14.04, "B2GP-PLYP-D3(BJ)": 13.91, "CCSD(T)": 13.91}], "agreement": {"margin": 0.05, "all methods": {"on_each_member's_sign": {"agree": 3, "disagree": 0}, "on_each_pair's_order": {"agree": 3, "disagree": 0}}, "PBE0-D3(BJ) against ωB97M-V": {"on_each_member's_sign": {"agree": 3, "disagree": 0}, "on_each_pair's_order": {"agree": 3, "disagree": 0}, "mean_difference": -0.203, "mean_absolute_difference_as_percent_of_the_mean_size": 1.6, "mean_absolute_difference_in_changes_between_members_as_percent_of_their_mean_size": 12.0}, "r²SCAN-D4 against ωB97M-V": {"on_each_member's_sign": {"agree": 3, "disagree": 0}, "on_each_pair's_order": {"agree": 3, "disagree": 0}, "mean_difference": -0.137, "mean_absolute_difference_as_percent_of_the_mean_size": 1.0, "mean_absolute_difference_in_changes_between_members_as_percent_of_their_mean_size": 14.6}, "B2GP-PLYP-D3(BJ) against ωB97M-V": {"on_each_member's_sign": {"agree": 3, "disagree": 0}, "on_each_pair's_order": {"agree": 3, "disagree": 0}, "mean_difference": -0.15, "mean_absolute_difference_as_percent_of_the_mean_size": 1.1, "mean_absolute_difference_in_changes_between_members_as_percent_of_their_mean_size": 8.9}, "CCSD(T) against ωB97M-V": {"on_each_member's_sign": {"agree": 3, "disagree": 0}, "on_each_pair's_order": {"agree": 3, "disagree": 0}, "mean_difference": -0.167, "mean_absolute_difference_as_percent_of_the_mean_size": 1.3, "mean_absolute_difference_in_changes_between_members_as_percent_of_their_mean_size": 6.8}}}, {"quantity": "the threshold at 0 K of dissociative attachment, with the electron on what remains, in eV", "methods_and_checks": ["A threshold is the least energy that an electron has to bring for the parts at rest, with no barrier or resonance calculated, and a negative one means that the step gives out energy. Single points in PySCF, in a triple-zeta basis with diffuse functions (quadruple zeta for CCSD(T)), on ωB97X-D3(BJ) structures, with a shared spin–orbit shift and, unless the value is vertical, zero-point energy. A member may never have been made. Each ion has the lowest form that any start reached. Other isomers weren't searched for, and may lie lower. Thresholds of attachment aren't checked against measurements."], "members": [{"member": "e⁻ + W(OH) → W⁻ + OH", "note": "The methods disagree on the spin of W(OH): the sextet is lower in PBE0-D3(BJ) and r²SCAN-D4, by up to 0.45 eV. The relaxed W(OH) is taken as the quartet in every method. The spin–orbit shift, which is only rough for a transition metal's ions, is 0.34 eV for this value.", "ωB97M-V": 3.59, "PBE0-D3(BJ)": 3.32, "r²SCAN-D4": 3.33, "B2GP-PLYP-D3(BJ)": 3.63, "CCSD(T)": 3.38}, {"member": "e⁻ + WO(OH) → WO⁻ + OH", "ωB97M-V": 3.78, "PBE0-D3(BJ)": 3.94, "r²SCAN-D4": 4.08, "B2GP-PLYP-D3(BJ)": 3.98, "CCSD(T)": 3.8}, {"member": "e⁻ + WO2(OH) → WO2⁻ + OH", "note": "In the reference determinant of CCSD(T), WO2⁻ is a mixture of spins (⟨S²⟩ is 1.09, against 0.75 for a pure doublet), which makes CCSD(T) and B2GP-PLYP-D3(BJ) less sure.", "ωB97M-V": 3.14, "PBE0-D3(BJ)": 3.18, "r²SCAN-D4": 3.25, "B2GP-PLYP-D3(BJ)": 3.37, "CCSD(T)": 3.16}], "agreement": {"margin": 0.05, "all methods": {"on_each_member's_sign": {"agree": 3, "disagree": 0}, "on_each_pair's_order": {"agree": 3, "disagree": 0}}, "PBE0-D3(BJ) against ωB97M-V": {"on_each_member's_sign": {"agree": 3, "disagree": 0}, "on_each_pair's_order": {"agree": 3, "disagree": 0}, "mean_difference": -0.0233, "mean_absolute_difference_as_percent_of_the_mean_size": 4.5, "mean_absolute_difference_in_changes_between_members_as_percent_of_their_mean_size": 67.2}, "r²SCAN-D4 against ωB97M-V": {"on_each_member's_sign": {"agree": 3, "disagree": 0}, "on_each_pair's_order": {"agree": 3, "disagree": 0}, "mean_difference": 0.05, "mean_absolute_difference_as_percent_of_the_mean_size": 6.4, "mean_absolute_difference_in_changes_between_members_as_percent_of_their_mean_size": 87.5}, "B2GP-PLYP-D3(BJ) against ωB97M-V": {"on_each_member's_sign": {"agree": 3, "disagree": 0}, "on_each_pair's_order": {"agree": 3, "disagree": 0}, "mean_difference": 0.157, "mean_absolute_difference_as_percent_of_the_mean_size": 4.5, "mean_absolute_difference_in_changes_between_members_as_percent_of_their_mean_size": 29.7}, "CCSD(T) against ωB97M-V": {"on_each_member's_sign": {"agree": 3, "disagree": 0}, "on_each_pair's_order": {"agree": 3, "disagree": 0}, "mean_difference": -0.0567, "mean_absolute_difference_as_percent_of_the_mean_size": 2.4, "mean_absolute_difference_in_changes_between_members_as_percent_of_their_mean_size": 35.9}}}]}